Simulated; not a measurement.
{"fragment": "MoBr2", "formula": "MoBr2", "face": "Mo₅Si₃(110)", "about": "Part of a network of reactions for the thermal atomic layer deposition of Mo5Si3 on itself. The slab was cut from the crystal at rev-vdW-DF2's lattice (a = 9.661, c = 4.905 Å), and is 6.8 Å thick, with its lowest 39% of atoms held and Si outermost. In rev-vdW-DF2 it had the lowest surface energy of 18 endings of 3 low-index faces that aren't polar, each in its smallest cell, at chemical potentials midway between those of the film's equilibria with its two neighbouring solids. In rev-vdW-DF2's tests of this slab with Cl, CO and an adatom, a finer k-mesh than the energies' moved an energy of adsorption by up to 0.01 eV (0.7%), a wider cell (where the site was the same) by 0.010 eV (0.5%), and more held layers by 0.11 eV (5.8%), where the percentages are of those energies' mean size.", "method": "Plane-wave PAW DFT. rev-vdW-DF2 made the structures and vibrations, from starts that learned potentials proposed, and r²SCAN+rVV10, optB88-vdW and RPBE are single points on those structures. optB88-vdW is close kin to rev-vdW-DF2, so their agreement shows little, and RPBE has no dispersion, so it binds large fragments too weakly. A star marks what is adsorbed. Each fragment is alone in its cell on a clean face, where a film that grows is crowded and rough. Energies are electronic, with no zero-point energy unless they say so. The slab is Mo30Si24, with its lowest 21 atoms held, in a cell of 1.01 nm² by 22.5 Å, with a dipole correction. Its k-mesh is 2×2 shifted for structures and 3×3 for energies, which are extrapolated from a Gaussian smearing of 0.2 eV. Each energy had a search for lower electronic states. rev-vdW-DF2's also tested for a magnet, and the other methods have spin only where it found one. Free molecules and solids were relaxed in rev-vdW-DF2 too, in cells and meshes of their own, and each method has one cutoff for them and the slab. Atoms count as bonded within 1.22 times the sum of their covalent radii plus 0.1 Å, and hollows of different stacking aren't told apart. Wavenumbers are with the slab held still, so by the reduced mass the stretch of a bond to one of its atoms is too low, by up to about half where that atom is much the lighter.", "search": "The learned potential PET-MAD relaxed 112 starts, which were made by docking it at random sites. It then tried 64 changes to the lowest. Another learned potential relaxed 144 more starts. DFT relaxed 2 of the proposed structures.", "known_errors": ["Against 9 binding energies of H, O and small molecules on Ru, Rh and Ir, derived from measurements, the mean absolute error was 0.33 eV (29% of the mean size) in rev-vdW-DF2, 0.49 (43%) in r²SCAN+rVV10, 0.33 (29%) in optB88-vdW and 0.29 (25%) in RPBE. In rev-vdW-DF2, all of them were too strong. RPBE's error is mostly that of NH₃ and two alkanes, which it binds too weakly or not at all. In rev-vdW-DF2, 7 differences between them of over 0.2 eV (0.61 on average) were 25% off, and 100% had the right sign. So rev-vdW-DF2 missed our pass mark (0.2 eV and 25%, with differences under 50% off and 85% right in sign). Trends between faces are barely tested. No measured case had a halogen, a precursor or a large ligand, or was on Mo or a compound.", "In all 26 whole reactions that were checked against tabulated enthalpies (of metal halides, carbonyls and RuO₄), all four methods put the way from the gaseous precursor to the film too far uphill, by a mean 1.6 to 1.9 eV a molecule (47% to 57% of the mean size). Their spread doesn't show this error, and how it's shared among the steps is unknown.", "A random 75 early fragments were searched again, about three times as hard and from another seed. In rev-vdW-DF2 that found a state over 0.1 eV lower (3% of a mean formation energy) in 6 of them, by at most 0.8 eV. The larger ones among them had had about 50 to 65 starts on PET-MAD, where later ones have 112."], "first_starts_that_became_something_else_on_PET-MAD": {"MoBr* + Br*": 1}, "formation_energy_eV": {"reaction": "Mo(solid) + 2 HBr(g) → MoBr2* + H2(g)", "rev-vdW-DF2": -2.97, "r²SCAN+rVV10": -3.24, "optB88-vdW": -3.04, "RPBE": -2.04, "range": "1.20 eV, 43% of their mean size (0.27 eV without RPBE)", "signs": "agree"}, "in_rev-vdW-DF2": {"bonded": "Mo to 3 Mo and 3 Si; Br to 2 Mo (×2)", "bonds_to_the_slab_Å": {"Mo1–Si(s)": [2.37, 2.46, 2.46], "Mo1–Mo(s)": [2.81, 2.94, 2.94], "Br2–Mo(s)": [2.65, 2.8], "Br3–Mo(s)": [2.65, 2.79]}, "own_bonds_Å": {"Mo1–Br2": 2.7, "Mo1–Br3": 2.69}, "bader_charge_e": -0.61, "bader_charges_e": {"Mo1": 0.33, "Br2": -0.47, "Br3": -0.47}, "work_function_eV": {"clean": 4.92, "with_it": 4.58}, "d_band_centre_of_the_bonded_atoms_when_clean_eV": -0.34, "largest_move_of_a_slab_atom_Å": 0.24, "wavenumbers_cm-1": "80 85 92 101 146 151 195 206 221", "poses_and_their_eV_above_it_on_the_structures_mesh": [["Mo to 3 Mo and 3 Si; Br to 2 Mo (×2)", 0.0], ["Mo to 3 Mo and 3 Si; Br to 2 Mo", 0.41]], "structure_Å": "Mo1 0.00 0.00 0.65; Br2 0.66 -2.49 1.43; Br3 -2.53 0.48 1.43; Mo(s) 0.65 0.70 -1.99; Si(s) -1.06 -1.15 -1.12; Mo(s) -1.94 1.58 -0.90; Mo(s) 1.72 -1.82 -0.90; Si(s) 2.31 0.65 0.10; Si(s) 0.48 2.35 0.10; Mo(s) -0.11 -3.75 -0.94; Mo(s) -3.73 -0.39 -0.94"}, "run_times": ["a search for a fragment's poses with the learned potential PET-MAD (57 atoms): 200 s on 16 vCPUs (Intel Xeon).", "relaxations with a learned potential, and not DFT (57 atoms): 22 s on one shared H100.", "rev-vdW-DF2 relaxation of a slab, 3 runs (54 to 57 atoms): 20 to 80 s each on 16 vCPUs (AMD EPYC, Intel Xeon).", "rev-vdW-DF2 single point on a slab, with a search for lower electronic states, 3 runs (54 to 57 atoms): 14 to 130 s each on 16 vCPUs (AMD EPYC, Intel Xeon).", "r²SCAN+rVV10 single point on a slab, with a search for lower electronic states, 2 runs (54 to 57 atoms): 73 to 105 s each on 16 vCPUs (AMD EPYC, Intel Xeon).", "optB88-vdW single point on a slab, with a search for lower electronic states, 2 runs (54 to 57 atoms): 19 to 58 s each on 16 vCPUs (AMD EPYC, Intel Xeon).", "RPBE single point on a slab, with a search for lower electronic states, 2 runs (54 to 57 atoms): 16 to 39 s each on 16 vCPUs (AMD EPYC).", "rev-vdW-DF2 force constants of an adsorbate by finite differences in the DFT code (57 atoms): 153 s on 16 vCPUs (AMD EPYC)."]}